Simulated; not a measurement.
{"property": "formation energy and charge levels of a defect in a 2D semiconductor or insulator", "host": "monolayer HfS₂ (1T)", "formula": "HfS2", "defect": "an adatom of Ag", "symbol": "Ag_ad", "series": ["Adatoms on monolayer HfS₂, with what is put in changing", "Monolayers with Ag as an adatom, with the host changing"], "method": "Plane-wave PAW DFT in our DFT code, on a free-standing monolayer that repeats only in its plane, with no symmetry and no vibrations. r²SCAN+rVV10 made 77 rough relaxations in a cell of 36 sites at one k-point, from different sites, remade bonds, random moves and net spins, and from the lowest neutral shapes among 120 relaxations in the learned potential PET-MAD and in another. r²SCAN+rVV10 relaxed the lowest few at each charge in the main cell of 108 sites at Γ, and HSE06, which has no dispersion here, relaxed the lowest few of those, and each charge's shape at the next. r²SCAN+rVV10 also tried HSE06's lowest. rev-vdW-DF2 relaxed only r²SCAN+rVV10's lowest, or failing that HSE06's. Each of these three functionals has its own lattice, which is held. Forces were brought under 0.025 eV/Å. The charges from −2 to +2 were tried. The screened hybrid is a single point on HSE06's structure. It is r²SCAN with a share of exact exchange that follows the sheet's calculated screening, from 10% at short range to 100% at long range. Spin–orbit coupling is only in the values that name it, which are single points with any moment along the normal. Each listed charge's lowest state in the main cell was tested by our DFT code's search for lower electronic states. A charged cell is corrected to a lone defect by our own form of the dielectric-slab correction (after Komsa and others, Phys. Rev. X 4, 031044), with r²SCAN+rVV10's static polarisabilities and the far atoms' potentials.", "lab_check_and_known_error": "This kind missed its lab check for levels, sites and ionisation energies, and passed it for the type of doping. The levels were measured by tunnelling in Mo and W dichalcogenides on substrates, while these sheets are free, and are themselves uncertain by 0.1 to 0.35 eV. With spin–orbit shifts added, HSE06's one-electron levels missed 21 measured depths by 0.30 eV on average (14% of the gap, against a mark of 10%), mostly by being shallower, and ordered 87% of clearly different pairs rightly. Its charge transition levels missed 12 by 0.29 eV (15%), the screened hybrid's by 0.27 (14%), and both ordered only 55% rightly. HSE06 had the measured type of doping in 24 of 26 cases, and the site, shape or spin in 10 of 14, some of them measured on thicker crystals, and two hosts' ionisation energies missed by 3% on average. Before doubtful measurements were set aside those were 25 of 29, 10 of 15 and, for three hosts, 6%. No formation energy was checked against a measurement. In r²SCAN+rVV10, and mostly in Mo and W dichalcogenides, a cell about twice as large moved formation energies and levels by 0.02 eV on average (under 1% of the mean energy or gap), though a shallow carrier's can move by 0.2. In that functional VASP repeated 49 formation energies to 0.02 eV on average (0.7% of their mean size), and 99 levels to under 0.01 eV (0.3% of the gap). In 59 cases from across this kind, a search with three times the starts found an HSE06 state that was over 0.1 eV lower (4% of a typical gap) at 10 of 195 charges, by up to 0.85 eV, though at none in a Mo or W dichalcogenide.", "definitions": "A defect counts as named while its guests stay near their sites and no other atom leaves its own by most of a bond. Other defects of the same atoms, such as swaps, weren't searched in full. Charge transition levels are thermodynamic, between the lowest shapes and spins found at each charge, and include the weakly screened energy of charging a sheet in vacuum. Of the band gaps, only the screened hybrid's and G₀W₀'s have that energy too, so a level just beyond another method's edge (a negative depth) can be inside a free sheet's gap. The screened hybrid's depths can be a few tenths of an eV too large, as its gap is mostly wider than G₀W₀'s and lacks spin–orbit coupling. A substrate or a dielectric would narrow the gap, and make donors and acceptors shallower. A carrier spreads over the cell if its mean weight on the outer half of the atoms is over 60% of that on all. A charge that is only such a carrier isn't counted, and a method that doesn't hold a charge has no value for its levels. A defect that is positive at mid-gap acts as a donor, and one that is negative as an acceptor, while a neutral one may still be a deep trap. There two charges are given where a level lies within 0.1 eV, and a neutral defect's spread carrier counts as given up. The screening length is 2π times the in-plane polarisability. One-electron levels are Kohn–Sham eigenvalues above that method's valence band, aligned by the far atoms with no charge correction. They're among the ten bands on either side of the last filled one, less those that spread over the cell. Without spin or spin–orbit coupling each holds two electrons. HSE06's solid reservoirs have r²SCAN+rVV10's cells, which are scaled to its own minimum unless they hold layers, chains or molecules. In a limit that is rich in one of the host's elements, the monolayer sets the other's, and no further compound is considered. A method in which the monolayer is unstable against its elements has no such limits. Heights count from the bent sheet, and nearest atoms are in Å from the defect's middle, with z along the normal. Moments are Hirshfeld's. A small v is a vacancy.", "notes": ["At the charge +2, r²SCAN+rVV10 didn't hold a further hole at the defect.", "At the charge -1, HSE06 didn't hold a further electron at the defect.", "At the charge -2, r²SCAN+rVV10 didn't hold a further electron at the defect."], "host_values": {"lattice_constants_Å": {"HSE06": [3.649], "r²SCAN+rVV10": [3.633], "rev-vdW-DF2": [3.629]}, "bonds_in_HSE06_Å": {"Hf–S": [2.55]}, "band_gap_eV": {"HSE06": 2.18, "screened hybrid": 3.05, "r²SCAN+rVV10": 1.63, "rev-vdW-DF2": 1.22, "r²SCAN+rVV10 with spin–orbit coupling": 1.56, "G₀W₀ from r²SCAN, on HSE06's structure": 3.04}, "valence_band_from_the_vacuum_eV": {"HSE06": -7.06, "screened hybrid": -7.5, "r²SCAN+rVV10": -6.71, "rev-vdW-DF2": -6.52, "r²SCAN+rVV10 with spin–orbit coupling": -6.64}, "static_screening_length_in_r²SCAN+rVV10_Å": 101.8, "carriers_trapped_by_the_perfect_sheet": {"about": "In the same cells and methods, the sheet with no defect was searched for a pair of holes or of electrons that traps itself, from joined atoms and broken bonds, and in HSE06 for a single carrier, from a few distortions. A positive depth means that they are lower trapped than in the band, and a negative one that the state is metastable. No barrier to trapping was calculated, and none of this was checked against a measurement.", "states": [{"carriers": "two holes", "structure_in_HSE06": "Of the host's atoms, these have drawn together: S–S from 3.65 to 2.09 Å. Of the host's atoms, these have drawn apart: Hf–S from 2.55 to 3.66 Å (×2). The sheet bends by 0.2 Å across the cell.", "transition": "(+2/0)", "above_the_valence_band_eV": {"HSE06": -0.27, "screened hybrid": 0.06, "r²SCAN+rVV10": -0.7}}]}, "formation_energy_eV_per_formula_unit": {"HSE06": -5.32, "r²SCAN+rVV10": -5.21, "rev-vdW-DF2": -4.72}}, "formation_energy_when_neutral_eV": {"caution": "Some of these results are doubtful; see the notes after them.", "from fcc Ag": {"HSE06": 1.45, "r²SCAN+rVV10": 1.68, "rev-vdW-DF2": 1.45}, "notes_on_the_results": {"caution": ["A carrier spreads over the cell, so this value depends on the cell's size. In r²SCAN+rVV10 it moves by +0.05 eV from Γ to the zone's boundary."]}}, "energy_released_as_the_free_neutral_atom_joins_the_sheet_eV": {"HSE06": 0.92, "r²SCAN+rVV10": 1.48, "rev-vdW-DF2": 1.31}, "charge_with_the_Fermi_level_at_mid_gap": {"HSE06": "+1", "screened hybrid": "+1", "r²SCAN+rVV10": "+1", "rev-vdW-DF2": "+1"}, "charges_stable_within_the_gap": {"HSE06": [1, 0], "screened hybrid": [1, 0]}, "charge_transition_levels": [{"transition": "(+1/0)", "caution": "Some of these results are doubtful; see the notes after them.", "from_the_vacuum_eV": {"HSE06": -5.14, "screened hybrid": -5.12, "r²SCAN+rVV10": -5.31, "rev-vdW-DF2": -5.52, "r²SCAN+rVV10 with spin–orbit coupling": -5.3}, "above_the_valence_band_eV": {"HSE06": 1.92, "screened hybrid": 2.38, "r²SCAN+rVV10": 1.4, "rev-vdW-DF2": 1.0, "r²SCAN+rVV10 with spin–orbit coupling": 1.34}, "below_the_conduction_band_eV": {"HSE06": 0.27, "screened hybrid": 0.68, "r²SCAN+rVV10": 0.23, "rev-vdW-DF2": 0.22, "r²SCAN+rVV10 with spin–orbit coupling": 0.22}, "notes_on_the_results": {"caution": ["A carrier spreads over the cell, so this is a shallow, band-like level whose depth is mostly set by the cell's size, above all in the screened hybrid. In r²SCAN+rVV10 it moves by +0.05 eV from Γ to the zone's boundary."]}}], "agreement_of_the_methods": "HSE06, r²SCAN+rVV10 and rev-vdW-DF2 agree on the sign of the formation energy from the elements, and span 0.23 eV, or 14% of the largest. HSE06, screened hybrid, r²SCAN+rVV10 and rev-vdW-DF2 agree on its charge at mid-gap. From the vacuum, the 4 functionals' (+1/0) levels span 0.40 eV, or 18% of HSE06's gap.", "states": [{"charge": 1, "method": "HSE06", "net_spin_μB": 0, "structure": "One Ag lies 1.57 Å beyond the sheet's outer plane of atoms, in line with a site of Hf along the normal, with 3 S at 2.62 Å and 1 Hf at 3.16 Å.", "Bader_charges_e": ["Ag +0.58"], "one_electron_levels_in_the_gap_eV": {"HSE06": [], "r²SCAN+rVV10 with spin–orbit coupling": []}, "charge_correction_eV": 0.59, "nearest_atoms": ["Ag 0.00 0.00 2.94", "S 1.81 -1.05 1.37", "S 0.00 2.09 1.37", "S -1.81 -1.05 1.37", "Hf 0.00 0.00 -0.22"], "next_states_found": [{"higher_by_eV": {"HSE06": 0.04}, "net_spin_μB": 0, "structure": "One Ag lies 1.53 Å beyond the sheet's outer plane of atoms, in line with a site of S on the sheet's far side along the normal, with 3 S at 2.60 Å and 3 Hf at 3.69 Å."}]}, {"charge": 0, "method": "HSE06", "net_spin_μB": 1, "structure": "One Ag lies 1.54 Å beyond the sheet's outer plane of atoms, in line with a site of Hf along the normal, with 3 S at 2.60 Å and 1 Hf at 3.12 Å.", "Bader_charges_e": ["Ag +0.56"], "electrons_spread_over_the_cell": 1, "one_electron_levels_in_the_gap_eV": {"HSE06": [], "r²SCAN+rVV10 with spin–orbit coupling": []}, "nearest_atoms": ["Ag 0.00 0.00 2.91", "S -1.82 -1.05 1.39", "S 1.82 -1.05 1.38", "S 0.01 2.10 1.38", "Hf 0.00 0.00 -0.21"], "next_states_found": [{"higher_by_eV": {"HSE06": 0.04}, "net_spin_μB": 1, "structure": "One Ag lies 1.48 Å beyond the sheet's outer plane of atoms, in line with a site of S on the sheet's far side along the normal, with 3 S at 2.58 Å and 3 Hf at 3.66 Å."}]}], "lowest_neutral_shapes_of_the_search": [{"method": "r²SCAN+rVV10, roughly, in the small cell", "above_the_lowest_eV": 0.0, "net_spin_μB": 1, "structure": "One Ag lies 1.46 Å beyond the sheet's outer plane of atoms, in line with a site of Hf along the normal, with 3 S at 2.55 Å and 1 Hf at 3.05 Å."}, {"method": "r²SCAN+rVV10, roughly, in the small cell", "above_the_lowest_eV": 0.0, "net_spin_μB": 1, "structure": "One Ag lies 1.32 Å beyond the sheet's outer plane of atoms, in line with a site of S on the sheet's far side along the normal, with 3 S at 2.52 Å and 3 Hf at 3.50 (×2) and 3.52 Å."}], "run_times": ["r²SCAN+rVV10 single point in our DFT code (36 atoms): 14 s on 4 vCPUs (AMD EPYC).", "r²SCAN+rVV10 rough relaxations of the search, up to eight in turn, in our DFT code, 15 runs (37 atoms): 129 to 8,262 s each on 4 vCPUs (AMD EPYC, Intel Xeon).", "relaxations with a learned potential, and not DFT (37 atoms): 8 s on one shared H100.", "relaxations with the learned potential PET-MAD, and not DFT (37 atoms): 80 s on 16 vCPUs (AMD EPYC).", "r²SCAN+rVV10 single point in our DFT code, 4 runs (108 to 109 atoms): 43 to 89 s each on 16 vCPUs (AMD EPYC).", "r²SCAN+rVV10 relaxation in our DFT code, 9 runs (109 atoms): 73 to 1,061 s each on 16 vCPUs (AMD EPYC, Intel Xeon).", "HSE06 single point in our DFT code (108 atoms): 17 s on one H200.", "HSE06 relaxation in our DFT code, 5 runs (109 atoms): 14 to 30 s each on one H100.", "HSE06 search for a lower electronic state in our DFT code, 4 runs (109 atoms): 45 to 63 s each on one H100.", "r²SCAN+rVV10 search for a lower electronic state in our DFT code, 4 runs (109 atoms): 181 to 383 s each on 16 vCPUs (AMD EPYC, AMD EPYC 9755, Intel Xeon).", "screened hybrid single point in our DFT code (108 atoms): 38 s on one H200.", "screened hybrid single point with a search for a lower electronic state in our DFT code, 2 runs (109 atoms): 59 to 169 s each on one H100.", "rev-vdW-DF2 single point in our DFT code (108 atoms): 30 s on 16 vCPUs (AMD EPYC).", "rev-vdW-DF2 relaxation with a search for a lower electronic state in our DFT code, 2 runs (109 atoms): 119 to 349 s each on 16 vCPUs (Intel Xeon).", "r²SCAN+rVV10 spin–orbit single point in our DFT code (108 atoms): 22 s on one H100.", "r²SCAN+rVV10 spin–orbit single point with a search for a lower electronic state in our DFT code, 2 runs (109 atoms): 21 to 38 s each on one H100."]}